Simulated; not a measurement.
{"formula": "NaCeCu2Cl8", "space_group": "P-1", "property": "refractive index and optical absorption", "method": {"name": "r²SCAN+U by independent particles, moved to HSE06's gap, without excitons, local fields, phonons or spin–orbit coupling", "program": "dft", "known_error": "We have no test on magnets, and in our tests on 54 other crystals with direct gaps over 1.2 eV, it missed the refractive index measured below the gap by 3% on average."}, "notes": ["The onsets share the error of HSE06's gap. In our tests on 44 magnetic insulators of 3d metals, HSE06 missed the measured gap, mostly an edge of absorption, by 0.7 eV on average, and was usually too wide.", "Coordinates of k are in the reciprocal axes of the conventional cell.", "The remaining notes are on the crystal's structure and ground state.", "r²SCAN binds monovalent Cu in halides too weakly against divalent Cu and the metal, by 0.3 to 0.5 eV for each Cu atom in our tests against measurement. So it makes the real CuCl, CuBr and CuI unstable, and halides with less Cu too stable.", "r²SCAN+U can choose the wrong magnetic order, or give one to a crystal that really has none."], "caution": "Some of these results are doubtful; see the notes after them.", "values": {"refractive_index_at_long_wavelengths": 2.18, "electronic_permittivity": 4.8, "refractive_index_at_589_nm": 1.6, "refractive_index_at_589_nm_by_polarisation": {"at 52° from a": 1.06, "at 43° from a": 1.71, "at 34° from c": 2.02}, "birefringence_at_long_wavelengths": 0.596, "birefringence_at_589_nm": 0.966, "abbe_number": null, "onset_of_direct_absorption_at_1_per_μm_eV": 0.93, "onset_above_band_gap_eV": 0.12, "onset_of_direct_absorption_at_10_per_μm_eV": 1.02, "direct_absorption_at_589_nm_per_μm": 12, "efficiency_of_an_ideal_solar_cell_0.5_μm_thick_by_direct_absorption_percent": 24.9}, "structure": {"cell": {"a": 6.315, "b": 6.618, "c": 8.276, "alpha": 108.11, "beta": 89.71, "gamma": 103.4}, "sites": [["Na", "1a", 0, 0, 0], ["Ce", "1b", 0, 0, 0.5], ["Cu", "2i", 0.4513, 0.6406, 0.1681], ["Cl", "2i", 0.1035, 0.7759, 0.6802], ["Cl", "2i", 0.1187, 0.7523, 0.2027], ["Cl", "2i", 0.401, 0.2594, 0.5618], ["Cl", "2i", 0.4287, 0.275, 0.0634]], "relaxed_in": "r²SCAN+U (U = 1 eV on Ce)", "starting_structure": "a calculated one from the Alexandria database"}, "ground_state": {"method": "r²SCAN+U", "program": "dft", "energy_above_hull_meV_per_atom": 95, "magnetic_order": "ferromagnetic", "kind_of_order_is_decided_in_this_method": false}, "notes_on_the_results": {"notes": ["Every transition is moved up by 0.53 eV, which makes the least direct gap 0.93 eV, as in HSE06. The band gap in HSE06 is 0.81 eV, and without phonons nothing is absorbed between the two.", "The transition across r²SCAN+U's least direct gap, at the zone-boundary point k = (0.5, −0.5, 0), is weak: its Kane energy 2|p|²/m is 0.03 eV, as a mean over polarisations. No transition at that point up to 3.0 eV higher has a mean Kane energy of 1 eV. But absorption is strong just above that gap, so the transition across the least direct gap doesn't describe the edge.", "Some polarisation reaches 1 per μm at 0.93 eV, and at 1.25 eV all of them do, a spread of 0.32 eV. The first polarisation lies at 31° from c and the last at 15° from c, 44° apart.", "Up to 8 eV, the mean ε₂, smoothed by 0.1 eV, has 5 peaks, of which the lowest in energy and the most prominent are 4.4 at 1.0 eV, 2.0 at 1.9 eV, 1.7 at 4.6 eV and 2.5 at 6.8 eV.", "Light of 589 nm lies above the direct gap, so the index there is the real part of a complex one, which we haven't tested and which can change fast with the wavelength. The mean index doesn't rise from 656 nm to 486, where it is 1.84 and 1.66, so it has no Abbe number.", "The mean indices, the absorption, its onsets and the efficiency are from n and k averaged over the three principal polarisations, whose permittivities are the eigenvalues of the complex tensor. The electronic permittivity is the mean of those eigenvalues in the static limit, and so needn't be the mean index squared. At 589 nm the three polarisations have indices of 1.06, 1.79 and 1.95, and coefficients 4πk/λ of 19, 12 and 4.5 per μm. The principal polarisations aren't all linear here, so their indices differ from those of linear ones, which give the birefringence. The onsets that are given for single polarisations are for linear ones, which needn't be these. Where the polarisations differ much, a real film or powder can be far from their mean, depending on its grains' size and orientation.", "Sunlight (AM1.5G) offers 53.7 mA/cm² above the band gap of 0.81 eV, of which a film 500 nm thick on a mirror, with no reflection at its front, absorbs 51.3 by direct transitions. With only the radiative loss of a perfect absorber with that gap, a film's efficiency would be 24.9%. That is as uncertain as the absorption near the edge.", "The shift exceeds the gap that it corrects, so the strength of the absorption near the edge is uncertain. Where that absorption is strong, the index is uncertain too, even at long wavelengths. In a magnet one shift for all transitions is crude, and those within an ion's own shell, which colour many such crystals, are missing. r²SCAN+U misplaces the f levels of Ce, so the transitions from or to them are unreliable.", "The remaining notes are on the crystal's structure and ground state.", "The magnetic order is undecided, since the lowest states are too close to rank with confidence.", "The gap depends on the order: in r²SCAN+U and on the same k-points, another state, with opposed spins and no net moment, has a gap that is 0.05 eV wider.", "The crystal has moments on Cu, which has no U, and in our tests on such compounds the gap in r²SCAN+U was typically a third of HSE06's."]}, "run_times": {"this_property": ["HSE06 single point with band energies, 2 runs (12 atoms, 24 k-points, bands at 4 k-points, spin-polarised): 3.2 to 7.4 min each on 16 vCPUs.", "PBEsol+U single point, 2 runs (12 atoms, 12 k-points, spin-polarised): 14 to 22 s each on 4 vCPUs (Intel Xeon).", "PBEsol+U search for the lowest filling of the orbitals (12 atoms, 12 k-points, spin-polarised, light settings): 13 s on 4 vCPUs (Intel Xeon).", "r²SCAN+U single point with independent-particle optics, 2 runs (12 atoms, 144 k-points, spin-polarised): 34 s (1 k-point for the optics, 28 empty bands) and 18 min (70 empty bands, k·p interpolation between the k-points) on 16 vCPUs.", "Together these used 7.9 vCPU-hours."]}}